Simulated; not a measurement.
{"formula": "Mg3Pt12Al", "space_group": "P4/mmm", "property": "relaxed structure and formation energy", "method": {"name": "r²SCAN", "program": "our DFT code", "known_error": "On alloys and other crystals with few anions or none in our tests, it missed measured formation enthalpies by 0.05 eV per atom and volumes by 1.5% on average. Its competing phases and elements may have used any of our builds. Put on one zero, their energies agreed within 0.13 meV per atom in nine of ten, but about one magnetic run in fifty ended in another state."}, "notes": ["A learned potential took the relaxation's first steps, and DFT finished it. No distortion of lower symmetry was looked for, except any that an order of spins or orbitals brings, so the crystal may be unstable against one.", "The values with spin–orbit coupling rest on a further run, with no atom moved. All the others leave it out. In our tests on six compounds, our DFT code and VASP differed by 0.01 eV per atom on average in the coupling's effect on the formation energy.", "The hull is built from a list of measured and predicted phases of these elements, in the same method. Most of those were relaxed by a learned potential and then loosely by DFT, which in a few left the potential's cell as it was.", "In our tests the cohesive energies of 22 transition metals missed by 0.4 eV per atom on average, and a compound carries its elements' errors in proportion.", "The states at the Fermi level are averaged over about 0.1 eV.", "A label such as Mg1 counts that element's sites, in the structure's order.", "The formation energy is relative to hcp Mg, fcc Pt and fcc Al.", "Our list of phases has no other structure of this formula, so none was compared."], "values": {"formation_energy_eV_per_atom": -0.649, "energy_above_hull_meV_per_atom": 4, "cohesive_energy_eV_per_atom": 5.45, "band_gap_eV": 0.0, "states_at_fermi_level_per_eV_per_atom": 0.82, "unenhanced_sommerfeld_coefficient_mJ_per_K2_per_mol_of_atoms": 1.93, "density_g_per_cm3": 16.84, "volume_Å3_per_atom": 15.04, "magnetic_order": "none", "formation_energy_with_spin_orbit_eV_per_atom": -0.619, "band_gap_with_spin_orbit_eV": 0.0, "states_at_fermi_level_with_spin_orbit_per_eV_per_atom": 0.88, "dimensions_of_bonding": 3, "is_polar": false, "nearest_neighbours_Å": {"Pt–Al": 2.73, "Pt–Pt": 2.73, "Mg–Pt": 2.77}, "neighbours": {"Mg1 and Mg2": "12 Pt at 2.77 to 2.79 Å [cuboctahedron]", "Pt1, Pt3 and Pt4": "4 Mg at 2.77 to 2.78 Å and 8 Pt at 2.77 to 2.79 Å [cuboctahedron]", "Pt2": "8 Pt at 2.73 Å and 4 Al at 2.77 Å [cuboctahedron]", "Pt5": "8 Pt (2 at 2.73, 4 at 2.77 and 2 at 2.79 Å), 2 Al at 2.73 Å and 2 Mg at 2.79 Å [cuboctahedron]", "Al": "12 Pt (8 at 2.73 and 4 at 2.77 Å) [cuboctahedron]"}, "shortest_distances_of_other_pairs_Å": {"Mg–Al": 3.89, "Mg–Mg": 3.92, "Al–Al": 3.92}, "lowest_mixture_of_other_formulas": [{"formula": "MgPt3", "space_group": "Pm-3m", "share_of_atoms": 0.75, "formation_energy_eV_per_atom": -0.625, "structure_is_from": "the Materials Project"}, {"formula": "Pt3Al", "space_group": "P4/mbm", "share_of_atoms": 0.25, "formation_energy_eV_per_atom": -0.736, "structure_is_from": "the Materials Project"}], "energy_above_that_mixture_meV_per_atom": 4}, "structure": {"cell": {"a": 3.919, "c": 15.668}, "sites": [["Mg", "1a", 0, 0, 0], ["Mg", "2g", 0, 0, 0.2515], ["Pt", "1c", 0.5, 0.5, 0], ["Pt", "1d", 0.5, 0.5, 0.5], ["Pt", "2h", 0.5, 0.5, 0.2518], ["Pt", "4i", 0, 0.5, 0.1257], ["Pt", "4i", 0, 0.5, 0.3783], ["Al", "1b", 0, 0, 0.5]], "relaxed_in": "r²SCAN", "before_relaxation": {"source": "a calculated one from the Alexandria database", "space_group": "P4/mmm", "cell": {"a": 3.955, "c": 15.767}, "sites": [["Mg", "1a", 0, 0, 0], ["Mg", "2g", 0, 0, 0.2515], ["Pt", "1c", 0.5, 0.5, 0], ["Pt", "1d", 0.5, 0.5, 0.5], ["Pt", "2h", 0.5, 0.5, 0.252], ["Pt", "4i", 0, 0.5, 0.1258], ["Pt", "4i", 0, 0.5, 0.3785], ["Al", "1b", 0, 0, 0.5]]}}, "notes_on_the_results": {"notes": ["The relaxed crystal is itself among the listed phases, one from Alexandria.", "No lower state came from starting with parallel or opposed spins."]}, "run_times": {"relaxation_and_ground_state": ["The learned potential PET-MAD, first guess at the structure, which DFT may not use (16 atoms): 16 s on 4 vCPUs (AMD EPYC).", "Our DFT code, r²SCAN single point, 2 runs (16 atoms): 11 s (32 k-points, spin-polarised) and 12 s (243 k-points, light settings) on 4 vCPUs (AMD EPYC).", "Our DFT code, r²SCAN single point, 13 runs (16 atoms): from 7 s to 25 s (both of those: 243 k-points, spin-polarised, light settings) on 16 vCPUs, summing to 2.4 min.", "Our DFT code, r²SCAN relaxation (16 atoms, 196 k-points, 5 steps): 10 s on 16 vCPUs (AMD EPYC).", "Our DFT code, r²SCAN single point with band energies (16 atoms, 196 k-points, bands at 111 k-points): 14 s on 16 vCPUs (AMD EPYC).", "Our DFT code, r²SCAN single point with density of states (16 atoms, 98 k-points, 784-point k-mesh for the density of states): 12 s on 16 vCPUs (AMD EPYC).", "Our DFT code, r²SCAN+SOC single point with density of states (16 atoms, 98 k-points, 784-point k-mesh for the density of states): 40 s on 16 vCPUs (Intel Xeon).", "Together these used 62 vCPU-minutes."]}}